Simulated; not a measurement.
{"formula": "Nb6Sn5", "space_group": "Immm", "property": "relaxed structure and formation energy", "method": {"name": "r²SCAN", "program": "dft", "known_error": "On alloys and other crystals with few anions or none in our tests, it missed measured formation enthalpies by 0.05 eV per atom and volumes by 1.5% on average."}, "notes": ["A learned potential took the relaxation's first steps, and DFT finished it. No distortion of lower symmetry was looked for, except any that an order of spins or orbitals brings, so the crystal may be unstable against one.", "The values with spin–orbit coupling rest on a further run, with no atom moved. All the others leave it out.", "The hull is built from a list of measured and predicted phases of these elements, in the same method. Most of those were relaxed by a learned potential and then loosely by DFT, which in a few left the potential's cell as it was.", "In our tests the cohesive energies of 22 transition metals missed by 0.4 eV per atom on average, and a compound carries its elements' errors in proportion.", "The states at the Fermi level are averaged over about 0.1 eV.", "A label such as Nb1 counts that element's sites, in the structure's order.", "The formation energy is relative to bcc Nb and grey Sn.", "Our list of phases has no other structure of this formula, so none was compared.", "r²SCAN puts grey tin, the reference for Sn, about 0.1 eV per atom too far below white tin, the metal (against the real difference in Mehl et al., arXiv:2010.07168). So a metal's formation energy can be about 0.1 eV too high for each Sn atom, as our fit to measured intermetallics also finds, with a wide scatter. That changes its energy above the hull only where elemental Sn is a competing phase."], "structure": {"cell": {"a": 5.66, "b": 9.265, "c": 16.882}, "sites": [["Nb", "4e", 0.2404, 0, 0], ["Nb", "4i", 0, 0, 0.3456], ["Nb", "8k", 0.25, 0.25, 0.25], ["Nb", "8l", 0, 0.2709, 0.0841], ["Sn", "4f", 0.2556, 0.5, 0], ["Sn", "4i", 0, 0, 0.1675], ["Sn", "4j", 0.5, 0, 0.2949], ["Sn", "8l", 0, 0.307, 0.396]], "relaxed_in": "r²SCAN", "before_relaxation": {"source": "a calculated one from the Materials Project", "space_group": "Immm", "cell": {"a": 5.676, "b": 9.285, "c": 16.928}, "sites": [["Nb", "4e", 0.2415, 0, 0], ["Nb", "4i", 0, 0, 0.3459], ["Nb", "8k", 0.25, 0.25, 0.25], ["Nb", "8l", 0, 0.2709, 0.0842], ["Sn", "4f", 0.2555, 0.5, 0], ["Sn", "4i", 0, 0, 0.1676], ["Sn", "4j", 0.5, 0, 0.2946], ["Sn", "8l", 0, 0.3068, 0.396]]}}, "values": {"formation_energy_eV_per_atom": -0.183, "energy_above_hull_meV_per_atom": 0, "cohesive_energy_eV_per_atom": 5.17, "band_gap_eV": 0.0, "states_at_fermi_level_per_eV_per_atom": 0.5, "unenhanced_sommerfeld_coefficient_mJ_per_K2_per_mol_of_atoms": 1.17, "density_g_per_cm3": 8.64, "volume_Å3_per_atom": 20.12, "magnetic_order": "none", "formation_energy_with_spin_orbit_eV_per_atom": -0.184, "band_gap_with_spin_orbit_eV": 0.0, "states_at_fermi_level_with_spin_orbit_per_eV_per_atom": 0.5, "dimensions_of_bonding": 3, "is_polar": false, "nearest_neighbours_Å": {"Nb–Nb": 2.72, "Sn–Sn": 2.77, "Nb–Sn": 2.82}, "neighbours": {"Nb1": "6 Nb (1 at 2.72, 1 at 2.94 and 4 at 3.19 Å) and 6 Sn (4 at 2.91 and 2 at 3.14 Å)", "Nb2": "7 Sn at 2.95 to 3.01 Å and 4 Nb at 3.16 Å", "Nb3": "6 Sn (2 at 2.82, 2 at 2.89 and 2 at 3.05 Å) and 6 Nb (2 at 2.83, 2 at 3.14 and 2 at 3.16 Å)", "Nb4": "5 Nb (1 at 2.84, 2 at 3.14 and 2 at 3.19 Å) and 6 Sn at 2.88 to 2.95 Å", "Sn1": "6 Sn (1 at 2.77, 1 at 2.89 and 4 at 3.62 Å) and 6 Nb (4 at 2.93 and 2 at 2.95 Å)", "Sn2": "9 Nb at 2.88 to 3.14 Å and 6 Sn (4 at 3.52 and 2 at 3.55 Å)", "Sn3": "8 Nb (4 at 2.82, 2 at 2.95 and 2 at 2.96 Å) and 2 Sn at 3.55 Å", "Sn4": "7 Nb at 2.89 to 2.97 Å and 7 Sn at 3.51 to 3.69 Å"}, "lowest_mixture_of_other_formulas": [{"formula": "Nb3Sn", "space_group": "Pm-3n", "share_of_atoms": 0.509, "formation_energy_eV_per_atom": -0.226, "structure_is_from": "the Materials Project"}, {"formula": "NbSn2", "space_group": "Fddd", "share_of_atoms": 0.491, "formation_energy_eV_per_atom": -0.114, "structure_is_from": "the Materials Project"}], "energy_above_that_mixture_meV_per_atom": -12}, "measured": ["The measured superconducting critical temperature is 2.07 K (quoted by Marz et al., arXiv:1006.3124, 2010).", "Measured: band gap 0 eV (a metal, no gap).", "Measured: density 8.6 g/cm³."], "notes_on_the_results": {"notes": ["The relaxed crystal is itself among the listed phases, one from the Materials Project, and the Materials Project or the COD lists a sample in its space group.", "No lower state came from starting with parallel or opposed spins."]}, "run_times": {"relaxation_and_ground_state": ["r²SCAN single point (22 atoms, 24 k-points, spin-polarised): 81 s on 4 vCPUs (Intel Xeon).", "r²SCAN single point, 13 runs: from 7 s (22 atoms, 96 k-points, light settings) to 3.4 min (44 atoms, 48 k-points, spin-polarised, light settings) on 16 vCPUs, summing to 15 min.", "r²SCAN relaxation (22 atoms, 96 k-points, 6 steps): 55 s on 16 vCPUs (AMD EPYC).", "r²SCAN single point with band energies (22 atoms, 120 k-points, bands at 108 k-points): 26 s on 16 vCPUs (AMD EPYC).", "r²SCAN single point with density of states (22 atoms, 48 k-points, 384-point k-mesh for the density of states): 16 s on 16 vCPUs (AMD EPYC).", "r²SCAN+SOC single point with density of states (22 atoms, 48 k-points, 384-point k-mesh for the density of states): 6.6 min on 16 vCPUs (AMD EPYC).", "Together these used 6.2 vCPU-hours."]}}